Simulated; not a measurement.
{"step": "Al(N(CH3)2)2* + ZrI4* → Al(N(CH3)2)2I* + ZrI3*", "face": "D0₂₃-ZrAl₃(110)", "about": "Part of a network of reactions for the thermal atomic layer deposition of ZrAl3 on itself. The slab was cut from the crystal at rev-vdW-DF2's lattice (a = 4.007, c = 17.296 Å), and is 8.6 Å thick, with its lowest 57% of atoms held and Al outermost. In rev-vdW-DF2 it had the lowest surface energy of 26 endings of 5 low-index faces that aren't polar, each in its smallest cell, at chemical potentials midway between those of the film's equilibria with its two neighbouring solids. In rev-vdW-DF2's tests of this slab with Cl, CO and an adatom, a finer k-mesh than the energies' moved an energy of adsorption by up to 0.03 eV (1.9%), a wider cell (where the site was the same) by 0.01 eV (0.7%), and more held layers by 0.05 eV (3.6%), where the percentages are of those energies' mean size. The film is taken to be this form of the crystal, though it may grow in another, or be amorphous.", "method": "Plane-wave PAW DFT in our DFT code. rev-vdW-DF2 made the structures and vibrations, from starts that learned potentials proposed, and r²SCAN+rVV10, optB88-vdW and RPBE are single points on those structures. optB88-vdW is close kin to rev-vdW-DF2, so their agreement shows little, and RPBE has no dispersion, so it binds large fragments too weakly. A star marks what is adsorbed. Each fragment is alone in its cell on a clean face, where a film that grows is crowded and rough. Energies are electronic, with no zero-point energy unless they say so. The slab is Al110Zr30, with its lowest 80 atoms held, in a cell of 2.45 nm² by 27.5 Å, with a dipole correction. Its k-mesh is 2×2 shifted for structures and 2×2 shifted for energies, which are extrapolated from a Gaussian smearing of 0.2 eV. Each energy had a search for lower electronic states. rev-vdW-DF2's also tested for a magnet, and the other methods have spin only where it found one. Wavenumbers are with the slab held still, so by the reduced mass the stretch of a bond to one of its atoms is too low, by up to about half where that atom is much the lighter. Reactants and products are each at their lowest found, and apart, from runs that aren't among those timed here. For a metal complex that any cycle doses, a whole silane, H2, O2, O3 and N2O, that is only among the forms in which it lands from the gas. Atoms count as bonded within 1.22 times the sum of their covalent radii plus 0.1 Å, and hollows of different stacking aren't told apart.", "search": "The learned potential PET-MAD began 18 scans and 40 guesses with the bonds half made, and refined the lowest, which it also tried at 24 other places. Another learned potential climbed from 32 copies of the lowest tops. DFT tried 2 of the lowest paths, and a lower one may exist. Moves between sites and conformers are taken to be faster than the step. One calculator jumped between all these structures, which is the likely cause of any warning on its trajectory's energy.", "known_errors": ["Against 15 barriers of small molecules on Ru, Rh, Ir and NiAl, derived from measurements (three are those of functionals that match molecular beams, one of them RPBE), the mean absolute error was 0.41 eV (46% of the mean size) in rev-vdW-DF2, 0.50 (55%) in r²SCAN+rVV10, 0.35 (39%) in optB88-vdW and 0.16 (18%) in RPBE. On average rev-vdW-DF2 put the 7 from the gas 0.56 eV (77%) too low, the 5 splittings on the surface 0.29 eV (31%) too low and the 3 recombinations 0.28 eV (22%) too high. In rev-vdW-DF2, 29 differences between them of over 0.2 eV (0.87 on average) were 58% off, and 86% had the right sign. So rev-vdW-DF2 missed our pass mark (0.2 eV and 25%, with differences under 50% off and 85% right in sign). RPBE met it. Trends between faces are barely tested. No measured case had a halogen, a precursor or a large ligand, or was on Mo or a silicide.", "In all 26 whole reactions that were checked against tabulated enthalpies (of metal halides, carbonyls and RuO₄), all four methods put the way from the gaseous precursor to the film too far uphill, by a mean 1.6 to 1.9 eV a molecule (47% to 57% of the mean size). Their spread doesn't show this error, and how it's shared among the steps is unknown.", "A random 162 steps were searched again on PET-MAD alone, about three times as hard and from another seed. In rev-vdW-DF2 its top was over 0.1 eV lower (about 14% of a typical barrier) in 24, and that much higher in 11. Only 10 of the lower ones were converged saddles that lead to the products, and those were at most 0.5 eV lower.", "As a test of the program alone, VASP made r²SCAN+rVV10 single points on the same structures for 1099 steps of smaller fragments without spin. Its barriers differed from our DFT code's by a mean 0.004 eV (0.6% of their mean size), and by at most 0.03."], "outcome": "The top is a saddle that was converged on DFT's forces, with a negative curvature along its mode. DFT relaxations from its two sides gave the structures before and after it. Those could stop at 0.05 eV/Å, so either may be a shelf and no true minimum.", "top_above_the_reactants_eV": {"rev-vdW-DF2": 0.52, "r²SCAN+rVV10": 0.56, "optB88-vdW": 0.48, "RPBE": 0.6, "range": "0.12 eV, 22% of their mean size (0.08 eV without RPBE)"}, "reaction_energy_eV": {"rev-vdW-DF2": 0.16, "r²SCAN+rVV10": 0.14, "optB88-vdW": 0.1, "RPBE": 0.18, "range": "0.08 eV, 55% of their mean size (0.06 eV without RPBE)", "signs": "agree"}, "rates": {"about": "By transition-state theory, at kT/h over the highest in free energy of the top and the two sides, with no tunnelling, diffusion or count of equivalent paths. Where two fragments meet, a constant is per site, and is to be multiplied by both coverages. The adsorbate's atoms vibrate harmonically on a rigid slab, with imaginary modes and those under 50 cm⁻¹ raised to that, which understates the entropy of what is loosely bound.", "°C": [200, 300, 400], "forward": {"rev-vdW-DF2_zero_point_change_to_the_top_eV": 0.0, "rev-vdW-DF2_prefactor_over_the_top_at_300_°C_per_s": "2.4e+12", "log10_rate_constant_per_s": {"rev-vdW-DF2": [6.8, 7.8, 8.5], "r²SCAN+rVV10": [6.3, 7.4, 8.1], "optB88-vdW": [7.2, 8.1, 8.7], "RPBE": [6.0, 7.1, 7.9], "range": [1.2, 1.0, 0.8], "range_without_RPBE": [0.9, 0.7, 0.6]}}, "backward": {"rev-vdW-DF2_zero_point_change_to_the_top_eV": -0.03, "rev-vdW-DF2_prefactor_over_the_top_at_300_°C_per_s": "3.5e+12", "log10_rate_constant_per_s": {"rev-vdW-DF2": [9.0, 9.6, 10.1], "r²SCAN+rVV10": [8.4, 9.1, 9.7], "optB88-vdW": [8.8, 9.5, 10.0], "RPBE": [8.4, 9.2, 9.7], "range": [0.6, 0.5, 0.4], "range_without_RPBE": [0.6, 0.5, 0.4]}}}, "in_rev-vdW-DF2": {"apart": {"Al(N(CH3)2)2*": "Al to 4 Al and 1 Zr; N to 1 Al (×2)", "ZrI4*": "Zr to 4 Al and 1 Zr; I to 1 Al (×4)", "Al(N(CH3)2)2I*": "Al to 2 Al and 1 Zr; N to 1 Al (×2)", "ZrI3*": "Zr to 5 Al; I to 1 Al (×3)"}, "along_the_path": {"before": {"eV_against_the_top_on_the_structures_mesh": -0.35, "parting_Zr20–I22_Å": 2.94, "forming_Al1–I22_Å": 4.83, "bonded": "Al to 4 Al and 1 Zr; N to 1 Al (×2); Zr to 5 Al; I to 1 Al (×4)"}, "top": {"eV_against_the_top_on_the_structures_mesh": 0.0, "parting_Zr20–I22_Å": 3.73, "forming_Al1–I22_Å": 3.23, "bonded": "Al to 3 Al and 1 Zr; N to 1 Al (×2); Zr to 5 Al; I to 1 Al (×3); I to 2 Al"}, "after": {"eV_against_the_top_on_the_structures_mesh": -0.15, "parting_Zr20–I22_Å": 4.61, "forming_Al1–I22_Å": 2.73, "bonded": "Al to 3 Al and 1 Zr; N to 1 Al (×2); Zr to 5 Al; I to 1 Al (×4)"}}, "at_the_top": {"bonds_to_the_slab_Å": {"Al1–Zr(s)": [2.77], "Al1–Al(s)": [2.78, 2.8, 2.88], "N6–Al(s)": [2.11], "N15–Al(s)": [2.09], "Zr20–Al(s)": [2.87, 2.89, 2.97, 3.1, 3.21], "I21–Al(s)": [2.83], "I22–Al(s)": [3.0, 3.12], "I23–Al(s)": [2.83], "I24–Al(s)": [2.97]}, "own_bonds_Å": {"Al1–N6": 1.98, "C2–N6": 1.48, "N6–C7": 1.48, "Al1–N15": 1.99, "C11–N15": 1.49, "N15–C16": 1.48, "Zr20–I21": 2.96, "Al1–I22": 3.23, "Zr20–I23": 2.95, "Zr20–I24": 2.87}, "bader_charge_e": -1.77, "bader_charges_e": {"Al1": 1.18, "C2": 0.29, "N6": -1.49, "C7": 0.29, "C11": 0.28, "N15": -1.49, "C16": 0.28, "Zr20": 1.28, "I21": -0.62, "I22": -0.61, "I23": -0.64, "I24": -0.58}, "work_function_eV": {"clean": 4.21, "with_it": 4.04}, "d_band_centre_of_the_bonded_atoms_when_clean_eV": 1.24, "largest_move_of_a_slab_atom_Å": 0.26, "wavenumbers_cm-1": "56i 19 26 32 46 48 53 61 68 72 76 86 90 94 122 128 134 156 161 173 180 187 191 196 235 260 269 275 285 304 348 357 404 422 486 512 873 874 1009 1012 1071 1073 1082 1084 1132 1134 1195 1197 1382 1383 1407 1410 1412 1419 1430 1431 1435 1437 1447 1452 2878 2885 2901 2903 2939 2945 2960 2962 2964 2967 3019 3019", "structure_Å": "Al1 0.00 0.00 1.22; C2 1.46 1.82 2.92; H3 1.77 2.87 3.06; H4 2.28 1.30 2.41; H5 1.32 1.35 3.91; N6 0.20 1.75 2.13; C7 -0.86 2.42 2.93; H8 -1.01 1.90 3.89; H9 -0.56 3.46 3.13; H10 -1.81 2.42 2.38; C11 -0.28 -2.65 2.73; H12 -1.27 -2.76 2.27; H13 0.18 -3.65 2.82; H14 -0.41 -2.22 3.74; N15 0.58 -1.78 1.88; C16 1.94 -1.76 2.48; H17 1.91 -1.35 3.51; H18 2.63 -1.16 1.87; H19 2.35 -2.79 2.55; Zr20 -6.58 -0.81 1.46; I21 -9.19 -1.08 2.83; I22 -3.00 -0.32 2.39; I23 -6.66 1.89 2.64; I24 -5.84 -3.17 2.91; Zr(s) 0.41 0.13 -1.52; Al(s) 0.35 2.59 0.20; Al(s) 0.57 -2.50 -0.08; Al(s) -2.04 -1.03 -0.37; Al(s) -6.72 -0.71 -1.40; Al(s) -6.59 -3.33 0.05; Al(s) -9.02 -1.82 0.11; Al(s) -4.38 0.47 -0.30; Al(s) -6.75 1.94 -0.19"}}, "notes": ["Whatever has over nine atoms other than H is in a wider cell than the rest. Each energy is taken against its own cell's clean slab."], "run_times": ["a search for a fragment's poses with the learned potential PET-MAD (159 atoms): 2,023 s on 16 vCPUs (Intel Xeon).", "a search for a step's saddles with the learned potential PET-MAD (164 atoms): 3,166 s on 16 vCPUs (AMD EPYC).", "rev-vdW-DF2 search for a saddle and its ends in our DFT code, with the learned potential PET-MAD choosing the steps (164 atoms): 1,267 s on 16 vCPUs (AMD EPYC).", "rev-vdW-DF2 relaxation of a slab in our DFT code (140 atoms): 65 s on 16 vCPUs (AMD EPYC).", "rev-vdW-DF2 single point on a slab in our DFT code, with a search for lower electronic states, 3 runs (140 to 164 atoms): 54 to 1,074 s each on 16 vCPUs (AMD EPYC, Intel Xeon).", "r²SCAN+rVV10 single point on a slab in our DFT code, with a search for lower electronic states, 2 runs (140 to 164 atoms): 171 to 318 s each on 16 vCPUs (AMD EPYC, Intel Xeon).", "optB88-vdW single point on a slab in our DFT code, with a search for lower electronic states, 2 runs (140 to 164 atoms): 87 to 101 s each on 16 vCPUs (Intel Xeon).", "RPBE single point on a slab in our DFT code, with a search for lower electronic states, 2 runs (140 to 164 atoms): 33 to 59 s each on 16 vCPUs (AMD EPYC).", "searches for saddles and their ends with a learned potential, and not DFT (164 atoms): 44 s on one shared H100.", "rev-vdW-DF2 force constants of an adsorbate by finite differences in our DFT code, 4 runs (164 atoms): 1,156 to 1,429 s each on 16 vCPUs (AMD EPYC)."]}